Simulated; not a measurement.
{"material": "amorphous Ta₂O₅", "defect": "La in place of Ta", "method": "These results are calculated by density functional theory, in the hybrid HSE06 unless a key names another functional. The film is modelled by 6 periodic cells, with no surface, which were chosen from 8 for a low energy and a wide gap. First the learned potential PET-MAD-S 1.6 quenched them from the melt at about 70 K/ps, with springs to keep hot anions from pairing. r²SCAN then aged each by keeping whichever of over 100 local disturbances lowered it, and r²SCAN+rVV10 relaxed it to zero stress. Plain r²SCAN then relaxed its atoms once more. Each site is a random Ta atom of a cell. The film only relaxes about the defect, and isn't melted or annealed with it, so an impurity that was there during growth may be bonded otherwise. Our plane-wave PAW DFT code relaxed each charge at fixed volume and spin, first in r²SCAN (500 eV) from distorted starts and from the neighbouring charges' structures, and then in HSE06 (450 eV) from the best of those, at Γ. Spin–orbit coupling and zero-point motion are left out. Charged cells have Kumagai and Oba's correction, and vertical levels that of Gake et al., both in our own code, with the film's dielectric constants from perturbation theory in r²SCAN, at Γ in one to three of its cells.", "known_error": "In our tests, mostly on vacancies, H and main-group guests in oxides and nitrides, a site's thermodynamic level in HSE06 moved by 0.05 eV in VASP at the same structures (root mean square), by 0.2 in a cell four times as large, and by 0.2 with 60% more starts, which moved a mean of six sites by 0.1. Most hardly moved, and a few by 1 eV or more. Those starts moved HSE06's vertical levels by 0.4 eV, and formation energies in both HSE06 and r²SCAN by 0.2, apart from two sites in Si₃N₄. Where we compared them, HSE06's gaps of such cells lay from about 1.5 eV under measured ones (SiO₂ and AlN) to about 1 over (Nb₂O₅), so whether a level near an edge is in a real film's gap isn't settled.", "check_against_measurements": "In HSE06, eleven vertical levels in amorphous oxides were 0.9 eV from measured absorption, photoemission and detrapping energies (root mean square), which misses our bar of 0.6, though an absorption also has the attraction that these leave out. The error in a change was 1.2 eV, against 2.1 for predicting none. HSE06's thermodynamic levels in two silicate glasses failed against redox potentials in melts: under 80% of pairs were in order, and changes were worse than predicting none. A melt compensates each charge and these cells don't, and the errors follow the defect's charge, by about 1 eV for each unit.", "definitions": "A level is the Fermi level at which two relaxed charges are equal in energy, whatever barrier lies between them. A vertical level keeps the atoms of its first charge, and has no attraction between electron and hole. Each method's edges are its own highest filled and lowest empty levels of the same cell with nothing added. They can be tail states, and they and the film's own traps can lie on the miscoordinated atoms that a fast quench leaves. U is the level at which a charge gains an electron less that at which it loses one. It is given only at sites where every carrier is on or beside the defect, and the spin on the La changes in both steps with no bond between anions made or broken, so its mean needn't be the difference of the mean levels. A carrier counts as spread if under about half of it lies in a sphere of 15 atoms' volume. So small a cell can't hold a shallow, hydrogen-like state. A state with no unpaired electron is spin-restricted. Each method has its own state of each charge, which is the lowest that it found, except that one with a spread carrier has to be 0.7 eV lower to count, and one with a carrier trapped elsewhere 0.5 eV. Charges that weren't tried can be lower, as the film itself can trap further carriers. A bond is any contact within 0.45 Å of the covalent radii's sum that no third atom bridges at over 80°. Formation energies have the Fermi level at the method's own valence edge, and exchange atoms with double hcp La and bcc Ta. They leave out what the glass itself gained, where undoing the defect shows a gain. If the La held all the change, its formal valence would be the charge plus 5.", "charges_tried": ["0", "−1", "−2"], "sites": 6, "levels": [{"charges": "0/−1", "above_valence_edge_in_hse06_ev": {"mean": 2.41, "standard_deviation": 0.4, "sites": 6}, "below_conduction_edge_in_hse06_ev": {"mean": 2.47, "standard_deviation": 0.42, "sites": 6}, "above_valence_edge_by_site_in_hse06_ev": [2.3, 2.5, 2.57, 2.35, 1.76, 2.98], "above_valence_edge_in_r2scan_ev": {"mean": 1.48, "standard_deviation": 0.37, "sites": 6}, "notes_on_hse06": ["At all 6 sites the spin changes on the atoms beside the La, and hardly on the La itself."]}, {"charges": "−1/−2", "above_valence_edge_in_hse06_ev": {"mean": 1.44, "standard_deviation": 0.22, "sites": 6}, "below_conduction_edge_in_hse06_ev": {"mean": 3.44, "standard_deviation": 0.23, "sites": 6}, "above_valence_edge_by_site_in_hse06_ev": [1.32, 1.4, 1.47, 1.55, 1.13, 1.79], "above_valence_edge_in_r2scan_ev": {"mean": 0.71, "standard_deviation": 0.25, "sites": 6}, "notes_on_hse06": ["At all 6 sites the spin changes on the atoms beside the La, and hardly on the La itself."]}, {"charges": "0/−2", "above_valence_edge_in_hse06_ev": {"mean": 1.93, "standard_deviation": 0.3, "sites": 6}, "below_conduction_edge_in_hse06_ev": {"mean": 2.96, "standard_deviation": 0.32, "sites": 6}, "above_valence_edge_by_site_in_hse06_ev": [1.81, 1.95, 2.02, 1.95, 1.45, 2.39], "above_valence_edge_in_r2scan_ev": {"mean": 1.1, "standard_deviation": 0.3, "sites": 6}}], "vertical_levels": [{"from_charge": "−1", "to_charge": "−2", "above_valence_edge_in_hse06_ev": {"mean": 3.35, "standard_deviation": 0.28, "sites": 6}, "below_conduction_edge_in_hse06_ev": {"mean": 1.53, "standard_deviation": 0.3, "sites": 6}, "above_valence_edge_by_site_in_hse06_ev": [3.48, 3.34, 3.52, 3.44, 2.8, 3.52]}, {"from_charge": "−2", "to_charge": "−1", "above_valence_edge_in_hse06_ev": {"mean": 0.33, "standard_deviation": 0.24, "sites": 2}, "below_conduction_edge_in_hse06_ev": {"mean": 4.64, "standard_deviation": 0.36, "sites": 2}, "above_valence_edge_by_site_in_hse06_ev": [null, null, null, 0.16, null, 0.5], "notes_on_hse06": ["At 4 of the 6 sites there is no value, as a carrier lay away from the defect, the orbital nearest the gap wasn't the defect's, the changed state wasn't found on it, or a calculation failed. The mean leaves such sites out."]}], "states_in_hse06": [{"charge": "0", "sites_by_where_its_carriers_lie": {"on or beside the defect": 6}, "sites_where_it_is_the_lowest_of_the_charges_tried_somewhere_in_the_gap": 6, "sites_by_unpaired_electrons": {"0": 6}, "sites_with_a_new_bond_between_anions": {"O–O": 6}, "bonds_of_the_added_La": {"O": {"mean_number": 6.8, "mean_length_angstrom": 2.47}}, "formation_energy_in_r2scan_ev": {"mean": 2.66, "standard_deviation": 0.54, "sites": 6}}, {"charge": "−1", "sites_by_where_its_carriers_lie": {"on or beside the defect": 6}, "sites_where_it_is_the_lowest_of_the_charges_tried_somewhere_in_the_gap": 0, "sites_by_unpaired_electrons": {"1": 6}, "sites_by_element_with_most_spin": {"O": 6}, "spin_on_the_added_La_where_the_state_has_unpaired_electrons": {"mean": 0.0, "standard_deviation": 0.01, "sites": 6}, "bonds_of_the_added_La": {"O": {"mean_number": 7.2, "mean_length_angstrom": 2.5}}, "formation_energy_in_r2scan_ev": {"mean": 4.14, "standard_deviation": 0.42, "sites": 6}}, {"charge": "−2", "sites_where_it_is_the_lowest_of_the_charges_tried_somewhere_in_the_gap": 6, "sites_by_unpaired_electrons": {"0": 6}, "bonds_of_the_added_La": {"O": {"mean_number": 6.7, "mean_length_angstrom": 2.48}}, "formation_energy_in_r2scan_ev": {"mean": 4.85, "standard_deviation": 0.41, "sites": 6}}], "film": {"cells": 6, "atoms_in_a_cell": {"O": 75, "Ta": 30}, "atoms_of_all_its_cells_by_number_of_bonds_in_r2scan": {"O": {"2": 305, "3": 144, "4": 1}, "Ta": {"4": 2, "5": 50, "6": 109, "7": 18, "8": 1}}, "density_in_r2scan_rvv10_g_per_cm3": 7.66, "static_dielectric_constant_in_r2scan": 22.49, "electronic_dielectric_constant_in_r2scan": 4.44, "gap_in_hse06_ev": 4.88, "gap_in_r2scan_ev": 3.78, "cells_found_to_trap_one_hole_stably_with_nothing_added_in_hse06": "6 of 6", "level_of_that_hole_above_valence_edge_in_hse06_ev": {"mean": 1.01, "standard_deviation": 0.08, "sites": 6}, "cells_found_to_trap_one_electron_stably_with_nothing_added_in_hse06": "6 of 6", "level_of_that_electron_above_valence_edge_in_hse06_ev": {"mean": 4.6, "standard_deviation": 0.14, "sites": 6}}, "run_times": ["a batch of r²SCAN relaxations in our DFT code, 96 runs (105 atoms): 13 to 1,006 s each on 16 vCPUs (AMD EPYC, Intel Xeon).", "a batch of HSE06 relaxations in our DFT code, 43 runs (105 atoms): 47 to 1,174 s each on 16 vCPUs (AMD EPYC).", "a batch of HSE06 single points in our DFT code, 6 runs (105 atoms): 32 to 156 s each on 16 vCPUs (AMD EPYC)."]}